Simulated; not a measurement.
{"fragment": "CH3C(C)O", "formula": "C3H3O", "face": "Co(0001)", "about": "Part of a network of reactions for the thermal atomic layer deposition of Co on itself. The slab was cut from the crystal at rev-vdW-DF2's lattice (a = 2.478, c = 4.003 Å), and is 6.0 Å thick, with its lowest 50% of atoms held. It's a magnet in rev-vdW-DF2, with up to 1.7 μB on an atom, and the learned potentials that proposed its structures take no spin. In rev-vdW-DF2's tests of this slab with Cl, CO and an adatom, a finer k-mesh than the energies' moved an energy of adsorption by up to 0.02 eV (1.2%), a wider cell (where the site was the same) by 0.01 eV (0.7%), and more held layers by 0.02 eV (0.9%), where the percentages are of those energies' mean size. r²SCAN+rVV10 makes the clean slab a stronger magnet than rev-vdW-DF2 does (1.80 μB an atom against 1.67), and can stand apart on it: counted from CH₄ and H₂, it puts a C atom 0.67 eV higher, against at most 0.13 on the pure metals without spin.", "method": "Plane-wave PAW DFT. rev-vdW-DF2 made the structures and vibrations, from starts that learned potentials proposed, and r²SCAN+rVV10, optB88-vdW and RPBE are single points on those structures. optB88-vdW is close kin to rev-vdW-DF2, so their agreement shows little, and RPBE has no dispersion, so it binds large fragments too weakly. A star marks what is adsorbed. Each fragment is alone in its cell on a clean face, where a film that grows is crowded and rough. Energies are electronic, with no zero-point energy unless they say so. The slab is Co64, with its lowest 32 atoms held, in a cell of 0.85 nm² by 25 Å, with a dipole correction. Its k-mesh is 2×2 shifted for structures and 3×3 shifted for energies, which are extrapolated from a Gaussian smearing of 0.2 eV. Each energy had a search for lower electronic states. rev-vdW-DF2's also tested for a magnet, and the other methods have spin only where it found one. Free molecules and solids were relaxed in rev-vdW-DF2 too, in cells and meshes of their own, and each method has one cutoff for them and the slab. Atoms count as bonded within 1.22 times the sum of their covalent radii plus 0.1 Å, and hollows of different stacking aren't told apart. Wavenumbers are with the slab held still, so by the reduced mass the stretch of a bond to one of its atoms is too low, by up to about half where that atom is much the lighter.", "search": "The learned potential PET-MAD relaxed 112 starts, which were made by docking it at random sites. It then tried 64 changes to the lowest. Another learned potential relaxed 144 more starts. DFT relaxed 5 of the proposed structures.", "known_errors": ["Against 9 binding energies of H, O and small molecules on Ru, Rh and Ir, derived from measurements, the mean absolute error was 0.33 eV (29% of the mean size) in rev-vdW-DF2, 0.49 (43%) in r²SCAN+rVV10, 0.33 (29%) in optB88-vdW and 0.29 (25%) in RPBE. In rev-vdW-DF2, all of them were too strong. RPBE's error is mostly that of NH₃ and two alkanes, which it binds too weakly or not at all. In rev-vdW-DF2, 7 differences between them of over 0.2 eV (0.61 on average) were 25% off, and 100% had the right sign. So rev-vdW-DF2 missed our pass mark (0.2 eV and 25%, with differences under 50% off and 85% right in sign). Trends between faces are barely tested. No measured case had a halogen, a precursor or a large ligand, or was on Mo or a compound.", "A random 75 early fragments were searched again, about three times as hard and from another seed. In rev-vdW-DF2 that found a state over 0.1 eV lower (3% of a mean formation energy) in 6 of them, by at most 0.8 eV. The larger ones among them had had about 50 to 65 starts on PET-MAD, where later ones have 112."], "first_starts_that_became_something_else_on_PET-MAD": {"CH3C* + CO*": 1}, "formation_energy_eV": {"reaction": "3 CH4(g) + H2O(g) → CH3C(C)O* + 5.5 H2(g)", "rev-vdW-DF2": 3.24, "r²SCAN+rVV10": 3.92, "optB88-vdW": 3.2, "RPBE": 4.59, "range": "1.39 eV, 37% of their mean size (0.72 eV without RPBE)", "signs": "agree"}, "in_rev-vdW-DF2": {"bonded": "C to 3 Co; C to 1 Co; O to 1 Co", "bonds_to_the_slab_Å": {"C1–Co(s)": [1.87, 1.87, 1.9], "C2–Co(s)": [2.3], "O7–Co(s)": [1.95]}, "own_bonds_Å": {"C1–C2": 1.43, "C2–C3": 1.5, "C3–H4": 1.1, "C3–H5": 1.1, "C3–H6": 1.1, "C2–O7": 1.31}, "bader_charge_e": -0.83, "bader_charges_e": {"C1": -0.57, "C2": 0.66, "C3": 0.03, "H4": 0.04, "H5": 0.03, "H6": 0.04, "O7": -1.05}, "work_function_eV": {"clean": 5.21, "with_it": 4.79}, "d_band_centre_of_the_bonded_atoms_when_clean_eV": -1.39, "moment_of_the_cell_μB": {"clean": 106.89, "with_it": 105.07}, "largest_move_of_a_slab_atom_Å": 0.19, "wavenumbers_cm-1": "52 106 145 172 250 270 375 507 531 593 882 967 983 1213 1278 1341 1413 1422 2942 3004 3045", "poses_and_their_eV_above_it_on_the_structures_mesh": [["C to 3 Co; O to 1 Co", -0.02], ["C to 3 Co; C to 1 Co; O to 1 Co", 0.0], ["C to 3 Co; O to 1 Co", 0.01], ["C to 3 Co; C to 1 Co; O to 1 Co", 0.02]], "structure_Å": "C1 0.00 0.00 1.18; C2 0.48 0.95 2.14; C3 -0.29 1.35 3.36; H4 0.19 0.89 4.24; H5 -1.33 1.01 3.30; H6 -0.25 2.44 3.48; O7 1.71 1.39 2.02; Co(s) -1.34 -0.76 0.11; Co(s) 1.19 -0.81 -0.02; Co(s) -0.12 1.47 -0.02; Co(s) 2.39 1.39 0.19"}, "run_times": ["a search for a fragment's poses with the learned potential PET-MAD (71 atoms): 489 s on 16 vCPUs (AMD EPYC).", "relaxations with a learned potential, and not DFT (71 atoms): 7 s on one shared H100.", "rev-vdW-DF2 relaxation of a slab, 6 runs (64 to 71 atoms): 82 to 735 s each on 16 vCPUs (AMD EPYC, Intel Xeon).", "rev-vdW-DF2 single point on a slab, with a search for lower electronic states, 4 runs (64 to 71 atoms): 125 to 431 s each on 16 vCPUs (AMD EPYC, Intel Xeon).", "r²SCAN+rVV10 single point on a slab, with a search for lower electronic states, 2 runs (64 to 71 atoms): 301 to 338 s each on 16 vCPUs (AMD EPYC).", "optB88-vdW single point on a slab, with a search for lower electronic states, 2 runs (64 to 71 atoms): 136 to 301 s each on 16 vCPUs (AMD EPYC, Intel Xeon).", "RPBE single point on a slab, with a search for lower electronic states, 2 runs (64 to 71 atoms): 103 to 164 s each on 16 vCPUs (AMD EPYC).", "rev-vdW-DF2 force constants of an adsorbate by finite differences in the DFT code, 2 runs (71 atoms): 409 to 681 s each on 16 vCPUs (AMD EPYC, Intel Xeon)."]}